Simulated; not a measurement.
{"formula": "Sm", "space_group": "R-3m", "property": "sound speeds, the Debye temperature, and rough estimates of the thermal conductivity", "method": {"name": "Christoffel's equation for sound, starting from the crystal as relaxed in r²SCAN+rVV10", "program": "dft", "run_in": "r²SCAN+rVV10", "by_quantity": ["Debye temperature, longitudinal speed of sound, transverse speed of sound: r²SCAN+rVV10, from the elastic constants"], "in_general": "The elastic constants, from strained cells in the ground state's own method, give the speeds and the Debye temperature. Cahill's model gives the conductivity of a glass, and Slack's formula a rough one for the crystal, with no scattering calculated and the anharmonicity guessed from Poisson's ratio. In our test on 51 measured crystals, with r²SCAN's elastic constants, Slack's was typically off by a factor of 2.6, either way. The ground state's own program gives the stresses. Our own scripts fit the elastic constants to them, and apply the published formulas.", "caveats": ["Our PAW files hold the 4f electrons of Sm in the core, as those of a trivalent ion, so its 4f moments and levels are left out unless a method treats that shell by name."]}, "values": {"longitudinal_sound_speed_of_a_polycrystal_in_km/s": 2.94, "shear_sound_speed_of_a_polycrystal_in_km/s": 1.74, "Debye_mean_of_the_sound_speeds_in_km/s": 1.92, "highest_sound_speed_in_any_direction_in_km/s": 3.13, "lowest_sound_speed_in_any_direction_in_km/s": 1.52, "acoustic_impedance_of_a_polycrystal_in_MRayl": 21.8, "Debye_temperature_from_the_elastic_constants_in_K": 177, "least_lattice_thermal_conductivity_at_300_K_by_Cahill's_model_in_W/(m_K)": 0.34, "lattice_thermal_conductivity_at_300_K_by_Slack's_formula_in_W/(m_K)": null}, "structure": {"cell": {"a": 3.651, "c": 26.235}, "sites": [["Sm", "3a", 0, 0, 0], ["Sm", "6c", 0, 0, 0.2225]], "relaxed_in": "r²SCAN+rVV10", "starting_structure": "a measured one from the Crystallography Open Database"}, "notes_on_the_results": {"notes": ["Sound, from the elastic constants by the DFT code's r²SCAN+rVV10: in a polycrystal 2.94 km/s lengthwise and 1.74 in shear, from a bulk modulus of 34.1 GPa, a shear modulus of 22.5 GPa and a density of 7.42 g/cm³. Its acoustic impedance is 21.8 MRayl.", "The three waves' speeds in km/s are 3.02, 1.85 and 1.52 along a; 3.13, 1.62 and 1.62 along c. Over all directions they range from 1.52 to 3.13.", "Debye temperature: 177 K, from a mean speed of 1.92 km/s, which is over the single crystal's directions and weights the slowest waves most.", "Cahill's model gives 0.34 W/(m K) at 300 K for the conductivity that its lattice would have as a glass, which is roughly the least that it could have.", "In r²SCAN+rVV10 it is a metal, whose electrons carry and scatter heat, so Slack's estimate is left out."]}, "run_times": {"this_calculation": ["r²SCAN+rVV10 relaxation in a fixed cell for the elastic constants, 10 runs (3 atoms, 20×20×20 k-mesh, spin-polarised): from 3.1 min (2 steps) to 26 min (3 steps) on 16 vCPUs, summing to 89 min."]}}